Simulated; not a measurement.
{"material": "amorphous Al₆₈Ti₁₉Ba₁₃ oxide", "family": "amorphous high-κ oxides", "design": {"base": "Al", "second": "Ba", "second_percent": 13, "third": "Ti", "third_percent": 19, "fourth": null, "fourth_percent": 0, "nitrogen": 0}, "nominal_atomic_percent": {"Al": 26.88, "Ba": 5.14, "O": 60.47, "Ti": 7.51}, "method": "One cell of this glass, which learned potentials quenched from the melt and DFT then relaxed. One cell's values scatter about the glass's. Springs kept the hot anions from pairing. So fast a quench leaves more disorder than a real glass has, and the composition may really crystallise or unmix. VASP then calculated the cells in r²SCAN+rVV10 at one k-point, without spin. A learned potential proposes how the ions follow a strain or a field, and directions in which it slides are pinned. That can leave one cell's modulus a fifth too high. The moduli are Voigt's averages, an upper bound. Neighbours are counted within 1.32 times the cation's usual distance to its three nearest anions, and their means are over the cations. The mean bond length averages each kind of bond's median. The formation energy is from the elements' crystals and molecules, with no correction. The electrons' responses are plain r²SCAN's. The spectrum is of independent electrons on a finer mesh, with the empty bands raised by HSE06's shift. Tauc's line is fitted where α is 30,000 to 200,000 per cm, and no gap is given where it ends well below the cells' lowest transitions. The index is at 633 nm, from ε∞ in a finite field, with that spectrum's dispersion.", "check_against_measurements": {"summary": "Against measurements on dense films and bulk glasses of oxides and oxynitrides, this method's mean error, and its root-mean-square error in a change, were: density 1% low and 5% (45 cases); Young's modulus 18% low and 21% (29 cases); index 1% high and 3% (34 cases); dielectric constant κ 3% low and 37% (76 cases); Tauc gap 13% low and 23% (31 cases, and 1 with no value). Over amorphous materials of all sorts, they were 1% high and 2% for 50 bond lengths, and 1% high and 13% for 53 coordination numbers. No formation energy or thermal conductivity was compared.", "properties": {"density": {"bar": "met", "least_change_taken_as_resolved": "12%"}, "Young's modulus": {"bar": "missed, with an error in a change of 21% (23% among films), against a bar of 11% and 64% for predicting no change", "least_change_taken_as_resolved": "26%"}, "refractive index": {"bar": "missed, with an error in a change of 4.1% among films, against a bar of 3.5% and 19% for predicting no change", "least_change_taken_as_resolved": "7%"}, "dielectric constant κ": {"bar": "missed, with an error in a change of 37% (45% among films), against a bar of 15% and 90% for predicting no change", "least_change_taken_as_resolved": "57%"}, "Tauc gap": {"bar": "missed, with an error in a change of 23%, against a bar of 9% and 39% for predicting no change", "least_change_taken_as_resolved": "26%"}, "mean bond length": {"bar": "missed, with an error in a change of 2.7% among films, against a bar of 2% and 22% for predicting no change", "least_change_taken_as_resolved": "4%"}, "mean coordination number": {"bar": "missed, with an error in a change of 13% (15% among films), against a bar of 10% and 69% for predicting no change", "least_change_taken_as_resolved": "17%"}}}, "atoms_in_the_cell": {"Al": 26, "Ba": 5, "O": 58, "Ti": 7}, "density_g_per_cm3": 3.647, "youngs_modulus_gpa": 116.958, "mean_coordination": 5.158, "mean_bond_length_angstrom": 2.041, "formation_energy_ev_per_atom": -3.271, "static_dielectric_constant": 11.272, "refractive_index": 1.795, "tauc_gap_ev": 4.891, "bulk_modulus_gpa": 82.479, "shear_modulus_gpa": 46.277, "electronic_dielectric_constant": 3.139, "hse06_gap_between_levels_at_gamma_ev": 4.07, "failures": [], "structure_from_the_learned_potential": {"cubic_cell_side_angstrom": 10.66, "positions_angstrom": {"Al": [[9.057, 3.269, 2.02], [7.898, 3.184, 6.222], [2.355, 3.626, 6.049], [3.349, 6.175, 7.937], [6.769, 5.716, 5.869], [0.797, 3.576, 3.485], [0.801, 5.11, 8.841], [6.293, 0.604, 4.973], [10.117, 4.758, 6.082], [1.532, 10.65, 8.469], [8.947, 5.76, 3.77], [0.98, 7.043, 4.067], [5.523, 3.926, 8.285], [3.712, 5.643, 4.684], [1.496, 8.081, 9.505], [10.001, 2.274, 8.355], [6.354, 6.658, 3.197], [7.469, 2.589, 10.217], [0.309, 1.04, 1.848], [7.131, 7.842, 0.357], [8.017, 8.687, 5.009], [0.995, 3.736, 0.485], [4.481, 9.251, 9.434], [5.935, 6.949, 8.672], [2.71, 3.047, 8.86], [10.429, 6.801, 0.904]], "Ba": [[0.463, 0.301, 5.387], [3.859, 2.34, 2.646], [4.207, 8.723, 5.853], [3.343, 6.007, 1.027], [7.671, 10.271, 8.093]], "O": [[3.437, 3.935, 4.718], [4.863, 10.548, 8.289], [6.196, 3.659, 9.837], [6.747, 9.683, 5.575], [8.362, 2.009, 8.886], [8.978, 7.832, 0.727], [2.607, 3.855, 10.385], [1.756, 4.091, 2.124], [2.413, 9.555, 9.686], [0.849, 4.053, 5.206], [2.581, 6.524, 3.609], [10.41, 7.058, 2.692], [1.998, 6.472, 9.077], [7.635, 5.457, 2.562], [6.567, 4.155, 6.882], [3.492, 10.223, 2.625], [10.282, 6.27, 5.026], [8.86, 9.459, 3.637], [4.184, 9.051, 0.607], [4.265, 2.798, 7.934], [0.781, 1.812, 3.38], [1.081, 7.991, 0.554], [4.688, 0.866, 5.608], [0.429, 8.549, 8.219], [2.235, 4.425, 7.702], [6.896, 1.233, 0.503], [8.334, 4.761, 5.318], [7.482, 1.637, 5.686], [4.797, 5.467, 8.608], [0.224, 5.38, 0.023], [6.002, 6.886, 1.443], [3.292, 6.327, 6.224], [4.184, 7.778, 8.456], [5.226, 4.359, 1.586], [6.062, 0.388, 3.164], [2.488, 1.359, 8.91], [7.029, 6.264, 9.99], [10.429, 2.574, 1.084], [5.301, 8.182, 3.466], [0.802, 9.716, 2.536], [8.32, 1.925, 2.828], [6.947, 9.35, 1.442], [2.244, 1.955, 6.324], [6.284, 8.578, 9.578], [9.883, 4.333, 3.134], [2.47, 10.217, 7.024], [9.476, 0.045, 1.321], [10.464, 5.817, 7.513], [9.568, 3.2, 6.858], [5.501, 5.775, 4.535], [6.594, 6.98, 7.04], [8.146, 3.793, 0.661], [1.809, 0.768, 0.901], [9.153, 8.633, 6.349], [1.089, 8.263, 5.361], [7.706, 7.068, 4.408], [10.597, 0.65, 8.083], [0.412, 3.383, 9.204]], "Ti": [[10.608, 7.667, 6.681], [6.652, 5.015, 0.803], [5.2, 9.437, 2.255], [2.352, 9.79, 1.216], [7.6, 0.53, 1.943], [3.721, 1.017, 7.179], [9.777, 9.076, 2.16]]}}, "structure_relaxed_by_dft": {"cubic_cell_side_angstrom": 10.647, "positions_angstrom": {"Al": [[9.068, 3.243, 2.014], [7.884, 3.187, 6.2], [2.353, 3.629, 6.044], [3.346, 6.163, 7.924], [6.782, 5.727, 5.828], [0.815, 3.57, 3.486], [0.802, 5.102, 8.838], [6.258, 0.597, 4.968], [10.099, 4.747, 6.073], [1.553, 0.024, 8.494], [8.963, 5.764, 3.746], [0.98, 7.036, 4.072], [5.536, 3.946, 8.265], [3.719, 5.617, 4.66], [1.495, 8.067, 9.493], [9.984, 2.278, 8.354], [6.353, 6.644, 3.173], [7.448, 2.58, 10.213], [0.327, 0.995, 1.873], [7.123, 7.844, 0.35], [7.978, 8.661, 5.028], [1.0, 3.707, 0.477], [4.484, 9.258, 9.412], [5.932, 6.96, 8.641], [2.747, 3.052, 8.846], [10.426, 6.794, 0.922]], "Ba": [[0.462, 0.294, 5.406], [3.869, 2.32, 2.589], [4.158, 8.72, 5.823], [3.342, 5.989, 1.009], [7.638, 10.272, 8.07]], "O": [[3.42, 3.91, 4.69], [4.875, 10.554, 8.275], [6.199, 3.67, 9.818], [6.707, 9.668, 5.576], [8.348, 2.005, 8.888], [8.966, 7.819, 0.729], [2.616, 3.858, 10.368], [1.775, 4.054, 2.113], [2.397, 9.547, 9.686], [0.847, 4.047, 5.204], [2.58, 6.512, 3.602], [10.392, 7.064, 2.706], [2.006, 6.462, 9.066], [7.66, 5.504, 2.516], [6.572, 4.176, 6.865], [3.452, 10.099, 2.683], [10.274, 6.263, 5.024], [8.823, 9.447, 3.668], [4.204, 9.101, 0.589], [4.29, 2.811, 7.904], [0.763, 1.806, 3.398], [1.109, 7.962, 0.567], [4.645, 0.86, 5.575], [0.41, 8.506, 8.218], [2.246, 4.422, 7.698], [6.826, 1.234, 0.491], [8.335, 4.742, 5.288], [7.436, 1.64, 5.678], [4.799, 5.477, 8.609], [0.237, 5.371, 0.039], [5.976, 6.895, 1.422], [3.311, 6.294, 6.207], [4.175, 7.785, 8.432], [5.248, 4.36, 1.585], [6.02, 0.372, 3.165], [2.541, 1.366, 8.931], [7.033, 6.27, 9.959], [10.433, 2.536, 1.088], [5.335, 8.162, 3.487], [0.735, 9.755, 2.498], [8.258, 1.942, 2.825], [6.965, 9.333, 1.461], [2.228, 1.967, 6.37], [6.275, 8.578, 9.561], [9.889, 4.332, 3.107], [2.466, 10.215, 7.042], [9.42, 0.072, 1.329], [10.452, 5.799, 7.504], [9.548, 3.19, 6.853], [5.505, 5.736, 4.498], [6.593, 6.983, 7.01], [8.145, 3.773, 0.664], [1.852, 0.763, 0.935], [9.137, 8.64, 6.348], [1.09, 8.253, 5.37], [7.693, 7.036, 4.424], [10.6, 0.656, 8.112], [0.406, 3.38, 9.206]], "Ti": [[10.583, 7.647, 6.679], [6.664, 5.019, 0.781], [5.187, 9.41, 2.268], [2.351, 9.749, 1.218], [7.548, 0.546, 1.933], [3.728, 1.027, 7.174], [9.685, 9.079, 2.157]]}}, "run_times": ["melt and quench on the learned potential PET-MAD-S 1.6 (with VASP's single points, to correct its pressure), 6 runs (96 to 104 atoms): 2,881 to 5,459 s each on 4 vCPUs (AMD EPYC, Intel Xeon).", "r²SCAN+rVV10 relaxation in VASP, 6 runs (96 to 104 atoms): 477 to 2,025 s each on 16 vCPUs (AMD EPYC, Intel Xeon).", "r²SCAN response to a field in VASP, 4 runs (96 to 99 atoms): 684 to 1,458 s each on 16 vCPUs (AMD EPYC, Intel Xeon).", "r²SCAN+rVV10 force constants in VASP, 4 runs (96 to 99 atoms): 501 to 842 s each on 16 vCPUs (AMD EPYC, Intel Xeon).", "r²SCAN+rVV10 elastic constants in VASP, 5 runs (96 to 104 atoms): 812 to 1,211 s each on 16 vCPUs (AMD EPYC, Intel Xeon).", "HSE06 levels in VASP, 4 runs (96 to 99 atoms): 160 to 189 s each on 16 vCPUs (AMD EPYC).", "r²SCAN optical spectrum in VASP, 4 runs (96 to 99 atoms): 355 to 520 s each on 16 vCPUs (AMD EPYC).", "r²SCAN+rVV10 elastic constants in VASP, with no result: 829 s on 16 vCPUs (Intel Xeon)."]}